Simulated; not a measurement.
{"material": "amorphous SiO₂/largely crystalline HfO₂ with an oxide layer of 75% Mg and 25% Sc", "family": "dipole layers between amorphous silica and largely crystalline hafnia", "design": {"dopant": "Mg", "codopant": "Sc", "share": 25}, "added_cations_1e14_per_cm2": {"Mg": 5.44, "Sc": 1.81}, "method": "Learned potentials made this structure. NEP89 quenched the two films, and PET-MAD relaxed them, and then, with every mass set to 25 u, melted the middle of the stack at 5000 K, held it at 3200 K for 4.5 ps, cooled it to 1400 K in 9 ps and then to 100 K, and relaxed it. r²SCAN at 500 eV (PAW, Γ point, dipole correction) then relaxed it for up to 12 steps, towards 0.12 eV/Å. Atoms tagged 0 stayed where the potentials put them, and those tagged 2 moved as one body. The undoped stacks' and crystalline oxides' values were calculated beforehand in the DFT code, with the same PAW files. A threshold shift is the vacuum step of a blank, which is the same stack with a layer of HfO₂, less this stack's.", "check_against_measurements": "This method missed its check: for six elements, differences between mean shifts were 0.32 V off, where 0.25 was allowed and predicting no change gives 0.44. That supports a large change's direction, and not its size. The other quantities are unchecked. Measured with Sc alone, in other stacks: −0.05 V for a whole film of its oxide, with fixed charge taken out (Adachi et al., ECS Transactions 11(4), 157, 2007).", "limits": "There is no silicon channel, gate metal or fixed charge, and the layer was put at the interface by hand. The potentials have no explicit long-range electrostatics. PET-MAD's energies favour large dipoles more than r²SCAN's do, so it probably exaggerates differences between layers. The slab's free faces can set its gap. The melt's height is fixed by an assumed volume for each oxide, which the added thickness mostly repeats.", "note": "This is one small glass. Its step scatters from glass to glass by 0.6 to 1.2 V, depending on the layer, so only the mean of many is a prediction. A state's shares are as the DFT code divides it among the atoms, and another division would give other shares.", "zero_of_the_shifts": "The blank only adds HfO₂ to HfO₂, which should shift nothing, yet its vacuum step lies 0.26 ± 0.05 V from that of the stack with no layer, for an unknown cause. So the zero of these shifts is unsure by about that much, and those from the blank were mostly more negative than the measured ones.", "threshold_shift_of_all_cells_V": {"mean": -0.385, "standard_error": 0.079, "cells": 128, "mean_from_the_stack_with_no_layer": -0.121}, "r2SCAN": {"vacuum_step_hafnia_less_silica_eV": -1.265, "slab_gap_eV": 4.091, "highest_filled_state_shares": {"O": 0.94, "Si": 0.05, "Hf": 0.0, "Mg": 0.01, "Sc": 0.0}, "lowest_empty_state_shares": {"O": 0.39, "Si": 0.01, "Hf": 0.49, "Mg": 0.02, "Sc": 0.1}, "threshold_shift_V": -0.152, "largest_force_left_eV_per_angstrom": 0.092, "dopants": {"Mg": {"effective_coordination_number": 4.44, "oxygen_bond_angstrom": 2.036, "share_of_its_oxygens_on_Si": 0.59, "share_of_its_oxygens_on_Hf": 0.5}, "Sc": {"effective_coordination_number": 3.76, "oxygen_bond_angstrom": 2.036, "share_of_its_oxygens_on_Si": 0.88, "share_of_its_oxygens_on_Hf": 0.25}}, "Si_O_Si_bridges": 39, "oxygens_on_one_Si": 18, "O_O_bonds": 0}, "structure_from_the_learned_potentials": {"cell_angstrom": [10.5, 10.5, 28.0], "elements": "O O O O O O Si O O O O O Si Si O O Si O O Si O O Si Si O O O Si O Si Si O O O O O Si O O O Si O O Si Si Si O Si Si Si Si Si O O Si Si O O O O O Si O O Si O O O O O O O Hf O Hf Hf O Hf Hf Hf O Hf O O O O O O O Hf Hf O Hf Hf O O O O Hf O O O Hf O O O O Hf O O O O O Hf O O O Hf Hf Hf O Hf O O O Hf Hf O O O O O O O O O O Hf Hf O O O Hf O O O Mg Mg Mg O O Mg Mg O O O Sc Sc O Mg O", "tags": "11011101000011110100001111110101011001101010001011111001111110011000000121112121222212212121211121221121211211122111211112222122112212222121112211111111111111111", "positions_angstrom": [[8.483, 5.589, 12.846], [0.87, 0.967, 11.7], [5.738, 10.232, 6.217], [4.47, 7.393, 14.536], [3.253, 2.063, 12.16], [5.36, 1.377, 10.29], [6.43, 6.566, 7.445], [3.042, 4.568, 13.15], [1.25, 0.537, 7.33], [0.655, 1.933, 5.21], [3.642, 8.702, 6.655], [6.142, 5.999, 8.967], [7.307, 5.149, 13.885], [4.773, 6.243, 9.848], [9.009, 2.404, 11.665], [5.539, 9.39, 9.861], [0.728, 7.141, 7.846], [1.976, 2.086, 9.616], [9.621, 7.134, 5.3], [8.644, 1.46, 8.184], [10.139, 5.967, 7.604], [3.02, 0.403, 5.537], [5.979, 7.708, 15.206], [8.856, 8.958, 12.15], [4.967, 9.354, 12.368], [8.777, 0.091, 11.844], [0.474, 6.201, 11.785], [9.904, 1.222, 12.334], [0.461, 9.756, 5.104], [5.822, 8.565, 11.235], [0.999, 1.764, 8.367], [4.087, 4.913, 10.293], [2.16, 6.698, 7.194], [1.051, 7.351, 9.429], [6.794, 3.407, 11.282], [4.944, 6.432, 6.731], [1.363, 0.512, 5.714], [7.963, 2.568, 9.196], [7.376, 8.504, 11.643], [7.773, 0.113, 7.958], [4.522, 0.173, 9.649], [8.379, 9.39, 5.788], [5.824, 4.703, 13.388], [7.14, 9.61, 6.845], [4.124, 10.233, 6.595], [3.674, 7.267, 7.366], [1.784, 2.804, 14.715], [10.28, 2.947, 6.194], [0.815, 7.578, 11.009], [6.493, 0.34, 14.803], [2.321, 1.318, 11.035], [8.244, 3.406, 10.582], [9.315, 4.612, 10.664], [0.056, 8.493, 7.251], [9.87, 8.713, 5.798], [1.717, 4.287, 14.016], [10.054, 1.238, 8.973], [2.074, 8.141, 11.878], [7.006, 6.564, 14.711], [4.652, 4.465, 16.009], [9.971, 8.467, 11.093], [9.252, 5.818, 6.247], [8.962, 2.128, 6.733], [5.214, 7.077, 11.204], [9.862, 5.13, 12.146], [9.746, 4.379, 5.604], [3.961, 7.389, 8.961], [6.796, 8.162, 7.508], [7.65, 5.815, 6.653], [4.055, 0.388, 8.088], [0.745, 3.134, 7.51], [3.126, 10.495, 10.512], [4.989, 6.675, 21.365], [8.725, 4.294, 19.122], [4.767, 0.384, 17.586], [10.141, 8.285, 18.72], [4.989, 2.791, 22.839], [6.663, 8.425, 18.781], [3.239, 4.087, 22.469], [1.411, 0.397, 17.579], [1.489, 2.791, 22.841], [6.74, 9.338, 22.466], [10.239, 0.308, 21.08], [6.739, 2.837, 20.884], [9.256, 8.754, 13.659], [4.992, 8.043, 22.836], [4.989, 10.483, 22.891], [3.174, 6.685, 17.33], [3.237, 2.836, 20.884], [1.269, 5.743, 17.15], [3.239, 9.337, 22.466], [8.512, 9.536, 18.923], [6.737, 4.087, 22.469], [10.305, 3.15, 18.658], [4.823, 9.383, 19.024], [1.362, 9.465, 18.967], [3.239, 0.309, 21.077], [6.424, 1.05, 13.363], [8.487, 6.673, 21.367], [10.243, 8.087, 20.88], [6.907, 4.901, 17.428], [8.561, 1.772, 19.232], [10.24, 9.335, 22.468], [2.744, 10.251, 14.127], [3.24, 5.56, 21.079], [10.211, 6.995, 17.178], [4.875, 1.593, 19.208], [1.489, 6.673, 21.364], [6.93, 2.186, 17.326], [7.934, 3.968, 14.835], [1.432, 1.684, 19.211], [8.49, 8.042, 22.837], [8.489, 10.484, 22.896], [6.962, 3.388, 18.888], [10.174, 4.372, 16.923], [1.402, 6.934, 19.188], [10.24, 2.835, 20.887], [3.39, 8.676, 13.228], [3.12, 8.212, 18.738], [3.256, 2.949, 18.815], [9.994, 1.327, 13.931], [4.99, 1.424, 21.366], [3.24, 8.086, 20.882], [1.489, 5.233, 22.892], [4.989, 5.233, 22.893], [5.022, 5.698, 17.538], [1.489, 1.423, 21.368], [8.49, 2.792, 22.841], [1.694, 4.21, 18.496], [5.984, 7.511, 16.85], [8.486, 5.233, 22.895], [6.738, 5.559, 21.079], [7.96, 0.553, 15.496], [6.743, 8.088, 20.881], [1.489, 8.041, 22.835], [6.742, 0.311, 21.078], [1.49, 10.482, 22.894], [8.396, 0.578, 17.569], [10.238, 4.087, 22.47], [10.204, 9.827, 16.903], [5.066, 6.918, 19.247], [8.353, 7.051, 19.115], [8.491, 1.424, 21.369], [10.237, 5.559, 21.081], [3.084, 1.727, 17.215], [10.216, 1.796, 17.111], [8.711, 5.664, 17.651], [9.838, 3.002, 15.203], [6.368, 3.437, 15.915], [3.103, 9.689, 17.194], [5.173, 1.047, 15.536], [9.626, 10.107, 14.922], [4.256, 5.407, 14.371], [6.287, 9.218, 14.785], [4.883, 4.155, 18.858], [6.612, 10.035, 17.465], [3.289, 1.605, 14.186], [6.87, 1.354, 11.532], [1.711, 5.428, 15.196], [4.654, 3.9, 11.795], [0.197, 4.204, 13.266]]}, "structure_after_r2SCAN": {"cell_angstrom": [10.5, 10.5, 28.0], "elements": "O O O O O O Si O O O O O Si Si O O Si O O Si O O Si Si O O O Si O Si Si O O O O O Si O O O Si O O Si Si Si O Si Si Si Si Si O O Si Si O O O O O Si O O Si O O O O O O O Hf O Hf Hf O Hf Hf Hf O Hf O O O O O O O Hf Hf O Hf Hf O O O O Hf O O O Hf O O O O Hf O O O O O Hf O O O Hf Hf Hf O Hf O O O Hf Hf O O O O O O O O O O Hf Hf O O O Hf O O O Mg Mg Mg O O Mg Mg O O O Sc Sc O Mg O", "tags": "11011101000011110100001111110101011001101010001011111001111110011000000121112121222212212121211121221121211211122111211112222122112212222121112211111111111111111", "positions_angstrom": [[7.909, 5.693, 12.569], [0.638, 0.926, 11.655], [5.738, 10.232, 6.217], [3.846, 7.353, 14.355], [2.952, 2.085, 12.212], [4.922, 1.642, 10.268], [6.43, 6.566, 7.445], [2.255, 4.727, 12.926], [1.25, 0.537, 7.33], [0.655, 1.933, 5.21], [3.642, 8.702, 6.655], [6.142, 5.999, 8.967], [6.765, 5.132, 13.579], [4.747, 6.209, 9.824], [8.896, 2.404, 11.451], [5.428, 9.68, 10.086], [0.728, 7.141, 7.846], [1.901, 2.142, 9.644], [9.621, 7.134, 5.3], [8.644, 1.46, 8.184], [10.139, 5.967, 7.604], [3.02, 0.403, 5.537], [5.368, 7.665, 14.944], [8.554, 8.96, 12.006], [4.347, 9.227, 12.358], [8.549, 0.082, 11.632], [0.012, 6.247, 11.708], [9.647, 1.202, 12.2], [0.461, 9.756, 5.104], [5.455, 8.618, 11.353], [0.999, 1.764, 8.367], [4.032, 4.869, 10.168], [2.16, 6.698, 7.194], [0.95, 7.355, 9.431], [6.61, 3.265, 11.184], [4.944, 6.432, 6.731], [1.363, 0.512, 5.714], [7.781, 2.497, 9.094], [6.98, 8.639, 11.843], [7.773, 0.113, 7.958], [4.267, 0.298, 9.684], [8.379, 9.39, 5.788], [5.33, 4.579, 13.055], [7.14, 9.61, 6.845], [4.124, 10.233, 6.595], [3.674, 7.267, 7.366], [1.073, 3.001, 14.629], [10.28, 2.947, 6.194], [0.396, 7.594, 10.919], [5.888, 0.288, 14.469], [2.094, 1.329, 11.064], [8.027, 3.359, 10.46], [8.921, 4.684, 10.474], [0.056, 8.493, 7.251], [9.87, 8.713, 5.798], [1.021, 4.456, 13.866], [10.038, 1.27, 8.975], [1.51, 8.273, 11.867], [6.364, 6.516, 14.422], [3.939, 4.475, 15.57], [9.477, 8.376, 10.81], [9.252, 5.818, 6.247], [8.962, 2.128, 6.733], [5.102, 7.068, 11.169], [9.336, 5.222, 11.98], [9.746, 4.379, 5.604], [3.961, 7.389, 8.961], [6.796, 8.162, 7.508], [7.65, 5.815, 6.653], [4.055, 0.388, 8.088], [0.745, 3.134, 7.51], [2.868, 10.503, 10.475], [4.143, 6.702, 21.025], [7.882, 4.304, 18.796], [4.036, 0.405, 17.259], [9.338, 8.334, 18.398], [4.142, 2.818, 22.498], [5.88, 8.43, 18.456], [2.392, 4.114, 22.128], [0.651, 0.39, 17.274], [0.643, 2.819, 22.5], [5.894, 9.365, 22.126], [9.393, 0.335, 20.74], [5.892, 2.864, 20.544], [9.116, 8.762, 13.458], [4.145, 8.07, 22.496], [4.142, 10.51, 22.55], [2.376, 6.72, 17.019], [2.391, 2.863, 20.543], [0.432, 5.812, 16.902], [2.393, 9.364, 22.126], [7.709, 9.568, 18.627], [5.89, 4.114, 22.128], [9.488, 3.184, 18.342], [4.051, 9.429, 18.699], [0.592, 9.489, 18.669], [2.393, 0.336, 20.736], [6.01, 0.882, 12.984], [7.641, 6.7, 21.026], [9.396, 8.115, 20.539], [6.092, 4.902, 17.092], [7.711, 1.805, 18.907], [9.393, 9.362, 22.127], [2.088, 10.396, 14.088], [2.394, 5.587, 20.739], [9.355, 7.044, 16.875], [4.063, 1.628, 18.87], [0.642, 6.7, 21.024], [6.089, 2.181, 16.985], [7.376, 3.985, 14.564], [0.655, 1.699, 18.864], [7.643, 8.069, 22.497], [7.642, 10.511, 22.555], [6.117, 3.403, 18.541], [9.381, 4.416, 16.667], [0.576, 6.965, 18.85], [9.394, 2.862, 20.546], [2.729, 8.77, 13.27], [2.358, 8.231, 18.415], [2.436, 2.96, 18.464], [9.551, 1.312, 13.789], [4.144, 1.451, 21.025], [2.394, 8.114, 20.541], [0.642, 5.26, 22.551], [4.142, 5.26, 22.552], [4.19, 5.706, 17.136], [0.643, 1.45, 21.027], [7.644, 2.82, 22.5], [0.891, 4.226, 18.197], [5.32, 7.474, 16.574], [7.639, 5.26, 22.554], [5.891, 5.586, 20.738], [7.321, 0.56, 15.199], [5.896, 8.115, 20.54], [0.642, 8.069, 22.495], [5.895, 0.338, 20.738], [0.644, 10.51, 22.553], [7.612, 0.601, 17.273], [9.392, 4.114, 22.13], [9.448, 9.831, 16.676], [4.23, 6.942, 18.894], [7.53, 7.068, 18.807], [7.645, 1.452, 21.029], [9.39, 5.587, 20.74], [2.358, 1.75, 16.801], [9.432, 1.815, 16.812], [7.879, 5.69, 17.328], [9.277, 3.057, 14.944], [5.719, 3.51, 15.55], [2.348, 9.704, 16.891], [4.545, 0.997, 15.14], [9.031, 10.143, 14.724], [3.748, 5.385, 13.835], [5.758, 9.158, 14.546], [4.024, 4.192, 18.467], [5.852, 10.032, 17.126], [2.621, 1.764, 14.259], [6.645, 1.191, 11.233], [0.85, 5.627, 14.98], [4.58, 3.483, 11.343], [-0.486, 4.255, 13.126]]}, "run_times": ["melt and quench of 2 cells with the learned potential PET-MAD, 64 runs (161 atoms): 1,972 to 5,791 s each on 4 vCPUs (AMD EPYC, Intel Xeon).", "r²SCAN relaxation, 128 runs (161 atoms): 85 to 767 s each on 16 vCPUs (AMD EPYC, Intel Xeon).", "HSE06 single point, 4 runs (161 atoms): 411 to 1,130 s each on 16 vCPUs (AMD EPYC, Intel Xeon)."]}